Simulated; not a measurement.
{"formula": "Fe2B", "space_group": "Fddd", "property": "surface energy and work function", "of": {"face": "(1 1 1)", "termination": "Fe, with 2 Fe at 0.59 Å beneath it as cut"}, "method": {"name": "r²SCAN on a slab", "program": "dft", "known_error": "In our r²SCAN tests on four faces of Fe and Ni, work functions were 0.25 to 1.0 eV too low, and Fe's mean surface energy matched measurement; other magnets' are untested."}, "notes": ["The slab was started in the crystal's magnetic order, and no other was tried at the face.", "The surface stress is rough: in our test on one face of a metal, it went from 0.8 to 1.9 N/m with the mesh and the thickness.", "The moments are sizes, for each element's outermost atoms, however deep those lie. Each is within a sphere whose radius is about 0.4 of its atom's shortest bond, so a change in that bond at the face changes the value by that alone.", "The cut breaks 60.7 Fe–Fe (2.42 to 2.71 Å), 25.5 Fe–B (2.18 Å) and 3.2 B–B (2.09 Å) bonds per nm², for the two new faces together.", "The slab is bare and stoichiometric. A learned potential (PET-OMat) chose its cut and starting positions, from which r²SCAN relaxed it. A reconstruction may have been missed, and no other thickness was tried.", "The remaining notes are on the crystal's structure and ground state.", "r²SCAN puts the magnetic metals Cr, Fe and Co too low in energy beside many of their compounds, so one that has been made can seem unstable, most of all where that element is among its competing phases.", "r²SCAN can give a metal moments that are too large, or that the real one lacks, and can choose the wrong order."], "values": {"surface_energy_J_per_m2": 2.94, "work_function_eV": 3.79, "tensile_surface_stress_averaged_over_directions_N_per_m": 1.8, "outer_atoms_move_out_from_slab_middle_A": {"Fe": -0.18}, "moment_within_spheres_of_topmost_atoms_μB": {"Fe": 2.79}, "their_moment_within_spheres_in_the_crystal_μB": {"Fe": 2.47}}, "measured": ["Measured on Fe2B (I4/mcm): work function 3.3 eV."], "structure": {"origin_choice": 2, "cell": {"a": 4.178, "b": 7.263, "c": 14.507}, "sites": [["Fe", "16f", 0.125, 0.2912, 0.125], ["Fe", "16g", 0.125, 0.125, 0.5418], ["B", "16g", 0.125, 0.125, -0.0001]], "relaxed_in": "r²SCAN", "starting_structure": "a calculated one from the Alexandria database", "slab": {"atoms": 36, "thickness_A": 10.5, "surface_cell": {"a": 4.19, "b": 7.55, "gamma": 82.1}}}, "ground_state": {"method": "r²SCAN", "program": "dft", "energy_above_hull_meV_per_atom": 6, "magnetic_order": "ferromagnetic"}, "notes_on_the_results": {"notes": ["The remaining notes are on the crystal's structure and ground state.", "The crystal lies 6 meV per atom above another structure of this formula, a measured one (COD 1511153) in space group I4/mcm."]}, "run_times": {"this_property": ["The learned potential PET-OMat, first guess at the structure, which DFT may not use (12 atoms): 10 s on 4 vCPUs (AMD EPYC).", "The learned potential PET-OMat, screening and relaxations of candidate slabs, 5 runs: from 47 s (at most 96 atoms, 1 face) to 3.0 min (at most 96 atoms, 13 faces) on 16 vCPUs, summing to 6.7 min.", "r²SCAN relaxation in a fixed cell, 3 runs (spin-polarised, cell with vacuum): from 56 s (24 atoms, 81 k-points, 4 steps) to 1.8 min (36 atoms, 45 k-points, 6 steps) on 16 vCPUs (AMD EPYC), summing to 4.5 min.", "r²SCAN single point, 6 runs (spin-polarised): from 43 s (12 atoms, 1,521 k-points) to 2.2 min (36 atoms, 104 k-points, cell with vacuum) on 16 vCPUs (AMD EPYC), summing to 10 min.", "Together these used 5.7 vCPU-hours.", "These runs were for 3 cuts of its faces together."]}}